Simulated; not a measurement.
{"property": "binding energies and charge levels of a defect pair", "host": "zinc-blende InP", "formula": "InP", "space_group": "F-43m", "defect": "Cd on a site of In next to P on a site of In", "symbol": "Cd_In–P_In", "method": "The defects' values and the gaps are calculated by DFT, and not measured. The main ones are the hybrid HSE06's, with r²SCAN's beside them where those were obtained. The program is the DFT code, a plane-wave PAW code, at 420 eV, with one mean-value k-point in each supercell. In every functional the cell is held at r²SCAN's lattice, and the host's sites and the distances between them are r²SCAN's. At each charge r²SCAN relaxed many starts in the small cell (sites, bonds made or broken, spins and random moves), and the best of those in the main cell. HSE06 then relaxed the best few at the charges that might be stable, with further starts where a carrier might settle on one atom. In the main cell the lowest states' energies add r²SCAN's change from that k-point to a 2×2×2 mesh. Charged cells have Kumagai and Oba's correction (Phys. Rev. B 89, 195205), by our own code, with the static permittivity. Band edges are the perfect crystal's in the same functional, a hybrid's from a coarse mesh plus r²SCAN's change to a fine one, and they aren't shifted to the measured gap. As a check of the size, r²SCAN's lowest structures were relaxed again in the large cell. There is no spin–orbit coupling, dispersion term or vibrational energy. Each run's spin is collinear and fixed. Open shells with no net spin were tried only on dangling bonds in a covalent crystal, or where some moments had turned over by themselves. Holes on separate anions were mostly tried only with parallel spins, so their net spin is undecided.", "known_error": "Against 60 measured levels of pairs, most of them in Si and none a deep one in an oxide, this method's HSE06 missed by 0.09 eV on average and by at most 0.42, so close levels or spins may be in the wrong order, and 14 of the 60 came out metastable or at or beyond a band's edge. Against 18 measured binding energies HSE06 missed by 0.21 eV on average and by at most 0.74, nearly always binding too strongly. Other functionals' values weren't checked against measurements. Levels in wide-gap oxides and nitrides are probably less sure, since they move with the share of exact exchange. The large cell moved about 95% of r²SCAN's levels and bindings by 0.09 eV or less, though it tends to move a layered host's further. Searching 61 defects again, with three times the random moves, found a lower state in HSE06 for 5 of them, by 0.2 to 0.5 eV, and at 7 of 183 stable charges.", "definitions": "The two parts are nearest neighbours of their kinds of site, and an interstitial lies beside its partner or on an atom beside it. A binding energy is the separate parts' energy less the pair's, so it's positive where they attract. At a fixed charge the parts share it in the cheapest way that their counted states allow, which may leave a hole (h⁺) or an electron (e⁻) to the crystal. At a given Fermi level each has its own stable charge, and electrons come and go at that level. A neutral defect is the lowest of its neutral state and its charged ones with their carriers given to the crystal, at the band's edge or self-trapped. Each charge has the lowest sites, shape and spin that were found for it, so a level may join states on unlike sites. Levels are thermodynamic. Stable charges, structures and unlabelled values are HSE06's. A level at or just beyond an edge is of a localised state, and may lie inside the real gap, above all where HSE06's is too narrow. Another functional's values are for the same charges, from its own valence band, and may lie outside its own gap. They're left out where no such state was obtained in it, or its lowest isn't counted. A state isn't counted if a carrier has over 30% of its weight spread on the far half of the atoms, so shallow, hydrogen-like levels are missing, and such a donor or acceptor shows as charged across the gap. Nor is one in which the host breaks down at an extreme charge, by joining its anions with more holes than the parts bring or by further atoms leaving their sites, though most that have a milder charge's shape do count, as do most pairs with v_O at +2. Such states weren't searched in full. A state's energy is its cell's less the perfect cell's, with its electrons exchanged at the valence band's top and no reservoir for its atoms. Its nearest atoms are in Å from its middle. An atom's moment is the spin in its share of the cell, which can be a neighbour's dangling bond's. A small v is a vacancy.", "notes_with_values_in_HSE06_unless_they_name_another_method": [], "band_gap_eV": {"HSE06": 1.35, "r2SCAN": 1.03}, "binding_energies": {"at_fixed_charge": [{"reaction": "Cd_In(-1) + P_In(+2) → Cd_In–P_In(+1)", "binding_eV": {"HSE06": 0.63, "r2SCAN": 0.61, "r2SCAN_in_the_large_cell": 0.61}}, {"reaction": "Cd_In(-1) + P_In(+1) → Cd_In–P_In(0)", "binding_eV": {"HSE06": 0.4, "r2SCAN": 0.38, "r2SCAN_in_the_large_cell": 0.38}}, {"reaction": "Cd_In(-1) + P_In(0) → Cd_In–P_In(-1)", "binding_eV": {"HSE06": 0.17, "r2SCAN": 0.16, "r2SCAN_in_the_large_cell": 0.16}}], "by_fermi_level_in_HSE06": [{"fermi_level": "the valence band's top", "reaction": "Cd_In(-1) + P_In(+2) → Cd_In–P_In(+1)", "binding_eV": {"HSE06": 0.63}}, {"fermi_level": "mid-gap", "reaction": "Cd_In(-1) + P_In(+2) → Cd_In–P_In(+1)", "binding_eV": {"HSE06": 0.63}}, {"fermi_level": "the conduction band's bottom", "reaction": "Cd_In(-1) + P_In(0) → Cd_In–P_In(-1)", "binding_eV": {"HSE06": 0.17}}], "between_neutral_defects_in_HSE06": {"binding_eV": {"HSE06": 1.48}, "with_their_carriers_in_the_crystal": ["Cd_In(-1)"]}, "further_apart_in_r2SCAN": {"charge": 1, "about": "Some pairings beyond nearest neighbours, on the nearest pair's kinds of site, each relaxed once at its spin, with no search. A negative energy means that it's bound more strongly.", "pairings": [{"sites_apart_Å": 5.91, "energy_above_the_nearest_pair_eV": {"r2SCAN": 0.22}}]}}, "stable_charges_in_HSE06": [1, 0, -1], "charge_transition_levels": [{"transition": "(+1/0)", "above_valence_band_eV": {"HSE06": 1.22, "r2SCAN": 0.93, "r2SCAN_in_the_large_cell": 0.92}, "below_conduction_band_in_HSE06_eV": 0.13}, {"transition": "(0/-1)", "above_valence_band_eV": {"HSE06": 1.31, "r2SCAN": 1.06, "r2SCAN_in_the_large_cell": 1.06}, "below_conduction_band_in_HSE06_eV": 0.05}], "parts_alone": {"Cd_In": {"stable_charges_in_HSE06": [-1], "charge_transition_levels": []}, "P_In": {"stable_charges_in_HSE06": [2, 1, 0], "charge_transition_levels": [{"transition": "(+2/+1)", "above_valence_band_eV": {"HSE06": 0.99, "r2SCAN": 0.7, "r2SCAN_in_the_large_cell": 0.7}, "below_conduction_band_in_HSE06_eV": 0.36}, {"transition": "(+1/0)", "above_valence_band_eV": {"HSE06": 1.08, "r2SCAN": 0.84, "r2SCAN_in_the_large_cell": 0.84}, "below_conduction_band_in_HSE06_eV": 0.27}]}}, "states": [{"method": "HSE06, with r²SCAN's change to the finer mesh in its energy", "charge": 1, "stable_for_fermi_levels_eV": [0.0, 1.22], "net_spin_μB": 0, "structure": "One Cd lies on a 4-fold site of In, with 4 P at 2.54 to 2.68 Å. One P lies on a 4-fold site of In, with 4 P at 2.22 to 2.27 Å. Those two atoms are 4.16 Å apart.", "energy_eV": {"HSE06": 2190.877}, "of_which_Kumagai_Oba_correction_eV": 0.062, "nearest_atoms": ["Cd -1.47 0.04 1.47", "P 1.47 -0.04 -1.47", "P 0.17 -1.30 -0.18", "P 2.79 -1.32 -2.79", "P 0.16 1.28 -2.76", "P 2.76 1.28 -0.16", "P -0.02 1.46 3.00", "P -3.00 1.45 0.02", "P -2.93 -1.48 2.93"]}, {"method": "HSE06, with r²SCAN's change to the finer mesh in its energy", "charge": 0, "stable_for_fermi_levels_eV": [1.22, 1.31], "net_spin_μB": 1, "structure": "One P lies on a 4-fold site of In, with 4 P at 2.23 to 2.66 Å. One Cd lies on a 4-fold site of In, with 4 P at 2.55 to 2.67 Å. Those two atoms are 4.13 Å apart. Its largest moments, in μB, are 0.38 on P and 0.18 on P.", "energy_eV": {"HSE06": 2192.1}, "of_which_Kumagai_Oba_correction_eV": 0, "nearest_atoms": ["P -0.06 -1.49 1.43", "Cd 0.06 1.49 -1.43", "P -1.33 -0.18 0.12", "P -1.36 -2.81 2.74", "P 1.27 -2.78 0.10", "P 1.48 0.06 -2.99", "P 1.51 3.03 0.01", "P -1.44 2.97 -2.91", "P 1.49 0.07 2.92"], "next_state_found": {"method": "HSE06, with r²SCAN's change to the finer mesh in its energy", "higher_by_eV": {"HSE06": 0.04}, "net_spin_μB": 1, "structure": "One P lies on a 4-fold site of In, with 4 P at 2.26 to 2.40 Å. One Cd lies on a 4-fold site of In, with 4 P at 2.55 to 2.66 Å. Those two atoms are 4.15 Å apart. Its largest moments, in μB, are 0.19 on P, 0.18 on P, 0.13 on P and 0.12 on P."}}, {"method": "HSE06, with r²SCAN's change to the finer mesh in its energy", "charge": -1, "stable_for_fermi_levels_eV": [1.31, 1.35], "net_spin_μB": 0, "structure": "One P lies between the sites, with 3 P at 2.22 to 2.27 Å. One Cd lies on a 4-fold site of In, with 4 P at 2.55 to 2.67 Å. A 4-fold site of In is empty, 1.34 Å from the P and 4.11 Å from the Cd. Those two atoms are 4.36 Å apart.", "energy_eV": {"HSE06": 2193.406}, "of_which_Kumagai_Oba_correction_eV": 0.111, "nearest_atoms": ["P -0.55 -1.49 0.47", "Cd 0.31 2.20 -1.68", "P -1.13 0.56 -0.16", "P -1.18 -2.13 2.53", "P 1.53 -2.10 -0.18", "P 1.59 0.64 2.55", "P 1.75 3.71 -0.21", "P 1.71 0.75 -3.25", "P -1.23 3.66 -3.17", "In -2.72 -0.71 -1.74", "In -2.75 -3.70 1.18", "In 0.21 -3.68 -1.76"], "next_state_found": {"method": "HSE06, with r²SCAN's change to the finer mesh in its energy", "higher_by_eV": {"HSE06": 0.05}, "net_spin_μB": 0, "structure": "One P lies on a 4-fold site of In, with 3 P at 2.24 to 2.29 Å. One Cd lies on a 4-fold site of In, with 4 P at 2.55 to 2.66 Å. Those two atoms are 4.09 Å apart."}}, {"method": "HSE06, with r²SCAN's change to the finer mesh in its energy", "charge": -2, "stable_for_fermi_levels_eV": null, "net_spin_μB": 1, "structure": "One P lies between the sites, with 3 P at 2.24 to 2.45 Å. One Cd lies on a 4-fold site of In, with 4 P at 2.56 to 2.63 Å. A 4-fold site of In is empty, 1.16 Å from the P and 4.05 Å from the Cd. Those two atoms are 4.25 Å apart. Its largest moments, in μB, are 0.32 on P and 0.17 on P.", "energy_eV": {"HSE06": 2195.469}, "of_which_Kumagai_Oba_correction_eV": 0.387}], "search": {"charges_tried": [-3, -2, -1, 0, 1, 2, 3], "r2SCAN_relaxations_in_the_small_cell": 380, "r2SCAN_relaxations_in_the_main_cell": 38, "HSE06_relaxations": 13}, "host_crystal": {"lattice": "relaxed in r²SCAN", "primitive_cell_Å": ["2.9536 -2.9536 0.0000", "-2.9536 0.0000 -2.9536", "2.9536 2.9536 0.0000"], "atoms_Å": ["In 0.0000 0.0000 0.0000", "P 1.4768 -1.4768 -1.4768"], "static_permittivity_in_r2SCAN_xx_yy_zz": [12.7, 12.7, 12.7], "supercells": {"small": {"atoms": 64, "nearest_image_Å": 11.8}, "main": {"atoms": 216, "nearest_image_Å": 17.7, "matrix": [[-3, -6, -3], [-3, 0, 3], [-3, 0, -3]], "k_point": [0.23, -0.23, -0.25]}, "large": {"atoms": 512, "nearest_image_Å": 23.6}}}, "run_times": ["search of many r²SCAN relaxations, four at a time, in the small cell, 11 runs (64 atoms): 795 to 2,264 s each on 16 vCPUs (AMD EPYC).", "r²SCAN relaxation, in the main cell, 40 runs: 4 to 17 s each on one H100.", "HSE06 band edges, in the primitive cell (2 atoms): 10 s on 32 vCPUs (AMD EPYC).", "r²SCAN band edges, in the primitive cell, 2 runs (2 atoms): 5 to 24 s each on 32 vCPUs (AMD EPYC).", "HSE06 relaxation, in the main cell, 14 runs: 12 to 52 s each on one H100.", "r²SCAN single point, in the main cell on 2×2×2 k-points, 27 runs: 8 to 16 s each on one H100.", "r²SCAN single point, in the main cell, 8 runs: 4 to 7 s each on one H100.", "r²SCAN relaxation, in the large cell, 4 runs: 12 to 44 s each on one H100."]}